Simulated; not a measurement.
{"formula": "C7H6O4S3", "space_group": "P2_1/c", "property": "orbital make-up of the electronic states", "method": {"name": "r²SCAN+rVV10, with Löwdin's projections of the states", "program": "our DFT code", "known_error": "In our tests on 61 crystals, our DFT code and VASP agreed within 0.05 eV on a centre and 1 point on a share nine times in ten, but another choice of orbitals often changes a share by 10 to 60% of itself, and typically moves a centre by 0.1 eV, or by 0.3 for an early metal's d and 0.7 for a metal's p."}, "notes": ["Our DFT code projects the states on free atoms' orbitals, made orthogonal by Löwdin's method, and our own script averages over energy, so counts and shares are approximate.", "A shell's centre is the mean energy of the middle 80% of its filled states, over all its element's atoms, and its marks are the means around their 10% and 90% points. Its count includes its share of the bonds, so a formally empty shell has one too.", "Energies are from the valence-band top, and states are counted down to −12 eV. A shell may have gaps between its marks, so its centre is a mean and needn't be a level. Weight in a distant band can pull a mark far out, and the centre too.", "The shares of the highest filled and the lowest empty state are means over any states that are degenerate with them. Those within 0.3 eV can differ, since a flatter band nearby can outweigh that state.", "The rest of the states lies in shells that aren't named, such as most elements' outer s, or in no orbital, as between the atoms.", "The remaining notes are on the crystal's structure and ground state.", "In a crystal of molecules, the gap in r²SCAN+rVV10 was typically 35 to 45% narrower than by G₀W₀ in our tests."], "caution": "Some of these results are doubtful; see the notes after them.", "values": {"filled_shells": {"C 2p": {"electrons_per_atom": 2.4, "centre_eV": -5.93, "lower_mark_eV": -9.6, "upper_mark_eV": -2.7}, "H 1s": {"electrons_per_atom": 0.7, "centre_eV": -5.7, "lower_mark_eV": -10.1, "upper_mark_eV": -3.0}, "O 2p": {"electrons_per_atom": 4.3, "centre_eV": -4.58, "lower_mark_eV": -8.2, "upper_mark_eV": -1.9}, "S 3p": {"electrons_per_atom": 3.8, "centre_eV": -3.26, "lower_mark_eV": -7.5, "upper_mark_eV": -0.2}}, "shares_within_0.3_eV_of_the_valence_band_top_percent": {"S 3p": 88, "C 2p": 7, "O 2p": 3, "the rest": 2}, "shares_within_0.3_eV_of_the_conduction_band_bottom_percent": {"C 2p": 56, "O 2p": 19, "S 3p": 18, "H 1s": 1, "the rest": 6}, "shares_of_the_highest_filled_state_percent": {"S 3p": 96, "C 2p": 1, "O 2p": 1, "the rest": 2}, "shares_of_the_lowest_empty_state_percent": {"C 2p": 56, "O 2p": 21, "S 3p": 16, "H 1s": 1, "the rest": 6}}, "structure": {"cell": {"a": 13.068, "b": 9.314, "c": 7.849, "beta": 104.07}, "sites": [["C", "4e", 0.0481, 0.2352, 0.3971], ["C", "4e", 0.2096, 0.1204, 0.852], ["C", "4e", 0.2379, 0.2395, 0.3476], ["C", "4e", 0.2719, 0.5054, 0.3172], ["C", "4e", 0.3121, 0.7467, 0.3883], ["C", "4e", 0.3447, 0.1916, 0.338], ["C", "4e", 0.4422, 0.0109, 0.2417], ["H", "4e", 0.2706, 0.7128, 0.7598], ["H", "4e", 0.3033, 0.6799, 0.9912], ["H", "4e", 0.3952, 0.7288, 0.3941], ["H", "4e", 0.4298, 0.5999, 0.6999], ["H", "4e", 0.4647, 0.0753, 0.1409], ["H", "4e", 0.5026, 0.0194, 0.3639], ["O", "4e", 0.2639, 0.6137, 0.4232], ["O", "4e", 0.3187, 0.5087, 0.202], ["O", "4e", 0.3418, 0.0621, 0.2649], ["O", "4e", 0.4239, 0.2382, 0.8917], ["S", "4e", 0.0662, 0.6915, 0.065], ["S", "4e", 0.0857, 0.0873, 0.882], ["S", "4e", 0.144, 0.114, 0.3689]], "relaxed_in": "r²SCAN+rVV10", "starting_structure": "a measured one from the Crystallography Open Database"}, "ground_state": {"method": "r²SCAN+rVV10", "program": "our DFT code", "energy_above_hull_meV_per_atom": 262, "magnetic_order": "none"}, "notes_on_the_results": {"notes": ["What a shell has below the lowest energy that is counted, as in the 2s bands of N, O and F, is left out, so its count can be short. That limit may run through a band here, so the marks and centres of H 1s may depend on it."]}, "run_times": {"this_property": ["Our DFT code, r²SCAN+rVV10 single point with density of states (80 atoms, 36 k-points, 240-point k-mesh for the density of states): 1.8 min on 16 vCPUs (AMD EPYC)."]}}